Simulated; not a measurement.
{"formula": "ScCoAl4", "space_group": "Cmcm", "property": "optical response and colour of a metal", "method": {"name": "r²SCAN", "program": "dft", "known_error": "In our tests on 21 metals, its reflectance near 633 nm missed the measured one by 4 percentage points in the median, but by 19 to 28 in copper, TiN and AuAl₂, and in an earlier test by 38 in VN."}, "notes": ["The spectrum is that of independent particles, without local fields or spin–orbit coupling. The free electrons' damping isn't calculated, but taken as 0.1 eV. The transitions between bands are smeared by 0.1 eV, and their lifetimes, which would smooth peaks and dips, are left out.", "A reflectance is a flat surface's at normal incidence, and the colour is that of its mirror reflection in daylight. They and ε are means over polarisations. The film is free-standing and has that mean ε, and the sunlight is AM1.5G. The sphere is far smaller than the wavelength, and a value for a range is a mean over photon energy.", "The lowest plasmon is taken as the first energy at which ε₁ rises through zero with an ε₂ under 2, or under 5 if that zero is sharp. The strongest peak of energy loss can lie far higher. Over 8 eV ε₁ often grazes zero, so the plasmon can be many eV wide, and another zero could have counted. Its energy hasn't been tested against measurement.", "The remaining notes are on the crystal's structure and ground state.", "r²SCAN puts the magnetic metals Cr, Fe and Co too low in energy beside many of their compounds, so one that has been made can seem unstable, most of all where that element is among its competing phases."], "values": {"unscreened_plasma_energy_of_free_electrons_eV": 4.26, "least_unscreened_plasma_energy_over_polarisations_eV": 2.69, "polarisation_of_plasmon_and_onset": "along a", "lowest_plasmon_eV": 16.18, "interband_onset_eV": null, "reflectance_percent": {"450 nm": 57, "550 nm": 57, "633 nm": 56, "650 nm": 56}, "permittivity_at_633_nm": {"ε1": 1.5, "ε2": 25}, "interband_ε2": {"0.5 eV": 48, "0.75 eV": 46, "1 eV": 37, "1.25 eV": 31, "1.5 eV": 29, "2 eV": 25, "3 eV": 18, "5 eV": 9.7}, "colour_CIELAB": {"L*": 80, "a*": 0, "b*": 0, "C*": 0}, "sunlight_absorbed_by_an_opaque_piece_percent": 40, "daylight_through_a_10_nm_film_percent": 18, "width_of_hyperbolic_range_eV": 0.0, "absorption_of_a_small_sphere_in_water_um2_per_um3": {"400 to 700 nm": 12, "700 to 1350 nm": 4.5}, "mean_interband_ε2_from_800_to_2500_nm": 38}, "structure": {"cell": {"a": 3.957, "b": 15.045, "c": 6.424}, "sites": [["Sc", "4c", 0, 0.3763, 0.25], ["Co", "4c", 0, 0.726, 0.25], ["Al", "4a", 0, 0, 0], ["Al", "4c", 0, 0.5743, 0.25], ["Al", "8f", 0, 0.1878, 0.0508]], "relaxed_in": "r²SCAN", "starting_structure": "a calculated one from the Alexandria database"}, "ground_state": {"method": "r²SCAN", "program": "dft", "energy_above_hull_meV_per_atom": 89, "magnetic_order": "none"}, "notes_on_the_results": {"notes": ["The free electrons' plasma energy is 4.26 eV (5.2 along a, 2.7 along b and 4.5 along c). The plasmon is given for light polarised along a, where the crystal conducts best. That polarisation's ε₁ first rises through zero at 2.04 eV, but with an ε₂ of 22 that is too damped to count as a plasmon. The lowest zero that is sharp, or has little loss, is the plasmon at 16.18 eV.", "For light polarised along a, the ε₂ of the transitions between bands is already over 1 at 0.3 eV, the lowest energy that is looked at, so no onset is given. A clear window, in which it stays under 1 just above the plasmon, is looked for only where the plasmon lies under 5 eV.", "At 633 nm, by axis, ε is −1.3 + 22i along a, 4.7 + 26i along b and 1.2 + 27i along c. Depending on the polarisation, it reflects 56% along a, 55% along b and 57% along c, a contrast of 2 points.", "The absorption of a small sphere of it in water has no strong, clear peak between 0.5 and 5 eV, but rises to 55 μm² per μm³ by 5 eV. The sphere's plasmon needs ε₁ near −3.5 and a small ε₂.", "From 0.44 eV to 2.89 eV, ε₁ is negative for one polarisation and positive for another. But to count as hyperbolic it has to be larger in size than ε₂ in both, and no such range is 0.05 eV wide. Within that stretch it comes nearest at 1.04 eV, where ε is −11 + 36i along a, 9.8 + 31i along b and −11 + 44i along c."]}, "run_times": {"this_property": ["r²SCAN single point with independent-particle optics (12 atoms, 360 k-points, 180-point k-mesh for the optics, 120 bands, k·p interpolation between the k-points): 53 s on 4 vCPUs (AMD EPYC)."]}}